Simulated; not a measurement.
{"formula": "Li2ZnGeS4", "space_group": "Pna2_1", "property": "spin–orbit splittings at the band edges", "method": {"name": "r²SCAN with spin–orbit coupling", "program": "dft", "known_error": "In our tests on 11 semiconductors with no atom heavier than tellurium, r²SCAN's split-off energies were typically 5% under the measured ones (in Carrier and Wei, arXiv:cond-mat/0403409), while its gaps are usually too narrow, and its spin splittings have had only one test against measurement (Sakano et al., arXiv:1205.3005)."}, "notes": ["The bands, and so the gap, were made self-consistent with spin–orbit coupling, with no atom moved.", "Coordinates of k are in the reciprocal axes of the conventional cell.", "The remaining notes are on the crystal's structure and ground state.", "The gap in r²SCAN is typically 20 to 30% too narrow, by our tests."], "values": {"r²SCAN_gap_without_the_coupling_eV": 3.18, "r²SCAN_gap_with_the_coupling_eV": 3.16, "valence_top_at": "Γ", "conduction_bottom_at": "near k = (0, 0, 0.38)", "valence_spin_splitting_meV": 0, "valence_spin_splitting_coefficient_α_eV_Å": 0.05, "conduction_spin_splitting_meV": 0}, "measured": ["Measured on Li2ZnGeS4 (β, monoclinic, Pc): band gap 3.49 eV."], "structure": {"cell": {"a": 13.083, "b": 7.849, "c": 6.243}, "sites": [["Li", "4a", 0.0783, 0.2416, 0], ["Li", "4a", 0.1621, 0.9933, 0.4946], ["Zn", "4a", 0.1621, 0.4862, 0.4945], ["Ge", "4a", 0.0889, 0.7363, 0.9942], ["S", "4a", 0.0718, 0.2461, 0.6077], ["S", "4a", 0.0945, 0.7346, 0.6381], ["S", "4a", 0.1644, 0.5041, 0.1191], ["S", "4a", 0.1666, 0.9719, 0.108]], "relaxed_in": "r²SCAN", "starting_structure": "a measured one from the Crystallography Open Database"}, "ground_state": {"method": "r²SCAN", "program": "dft", "energy_above_hull_meV_per_atom": 0, "magnetic_order": "none"}, "notes_on_the_results": {"notes": ["Without the coupling, neither edge is a threefold level that lies clear of the other bands, so no split-off energy is given.", "Spins at the valence edge: the band's two branches lie within 1 meV of each other. Near Γ they part by 2αk, with a linear coefficient α of 0.05 eV Å along [1 0 0] and next to nothing across it. The spins keep mostly to one axis, along [0 1 0]. Their component along it makes up 100% of their squared length, with each direction of k weighted by its splitting squared. Rashba's pattern makes up 46% of the spins' squared length, with the same weights.", "Spins at the conduction edge: the band's two branches lie within 1 meV of each other. The edge lies 0.126 Å⁻¹ from the zone-boundary point k = (0, 0, 0.5), where time reversal makes them meet, and 45 meV lower than the band there. That is more than the splitting, so the edge has been moved by something else, and no linear coefficient describes it."]}, "run_times": {"this_property": ["r²SCAN+SOC single point with band energies (32 atoms, 18 k-points, with a search for the band edges over many further k-points): 2.8 min on 16 vCPUs (AMD EPYC)."]}}